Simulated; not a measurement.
{"reaction": "Hf(OMe)4(OMe2) → Hf(OMe)4 + Me2O", "what": "Loss of OMe2 from (dimethyl ether)tetramethoxohafnium as a neutral molecule, in the gas", "ligands": {"OMe": "methoxo", "OMe2": "dimethyl ether"}, "about": "Each species is calculated as one uncharged molecule in vacuum, in its lowest form found, whatever its form in a real solid, liquid or vapour. Molecules are chosen to fill series, and some have never been made.", "series": ["Loss of OMe2 from M(OMe)4(OMe2) as a neutral molecule, in the gas", "Loss of L from Hf(OMe)4L as a neutral molecule, in the gas", "Loss of OMe2 from Hf(OMe2)Z4 as a neutral molecule, in the gas"], "method": {"program": "The DFT code, in Gaussian basis sets, with all electrons and scalar relativity (X2C).", "structures": "Shapes, conformers and spins were searched with the learned potential OrbMol-v2. The lowest few of each spin were then relaxed in PBE0-D3(BJ), which also gave the harmonic vibrations. That used x2c-TZVPPall on C and H, and the energies' basis on other atoms.", "energies": "Single points on those structures, each with a search for lower electronic states, in x2c-TZVPPall (quadruple zeta from K on) with added diffuse functions, and with no counterpoise correction. Open shells are unrestricted, and so is a singlet where that lowers it. Each species has the spin that is lowest in ωB97M-V, which is the main method. ωB97M(2) is a double hybrid.", "CCSD(T)": "On restricted Hartree–Fock orbitals, in x2c-TZVPPall, plus MP2's change on going to x2c-QZVPPall with added diffuse functions. Hf to Hg instead have cc-pwCVTZ-PP and cc-pwCVQZ-PP, with core potentials. The valence is correlated, with any shells just under it, and the rest is frozen. It isn't extrapolated to a complete basis.", "thermal_terms": "An ideal gas at 1 bar, of rigid rotors with PBE0-D3(BJ)'s unscaled harmonic vibrations. The entropy of modes under about 100 cm⁻¹ is damped by Grimme's formula. Only one conformer counts, so entropies and free energies of floppy molecules are rough. All the methods share these terms, and the spin–orbit shift.", "charges_and_bond_orders": "Intrinsic charges and spin populations come from the DFT code's own form of intrinsic atomic orbitals, and bond orders are Wiberg–Mayer indices in similar orbitals.", "spin_orbit_coupling": "Its shift is that of self-consistent two-component PBE0, in a triple-zeta basis with spin–orbit core potentials on heavy atoms. A light degenerate radical has its first-order lowering instead, and a free F, Cl or Br atom has its hydride's shift plus that lowering (an atom's from the DFT code's built-in PBE atom)."}, "check_against_measurements": "This reaction counts as unchecked, as the check had too few cases like it. On 25 measured binding enthalpies of neutral ligands (mostly CO on transition metals, and amines and ethers on group 13), ωB97M-V is off by a mean of 13 kJ/mol (12%), and misses the marks that were set beforehand.", "check_of_the_search": "Of 139 random reactions that were searched again, with 2.5 times the effort and other random starts, 0 of 263 species and 2 of 32 saddles came out over 4 kJ/mol lower. The largest fall in a barrier was 41 kJ/mol (13%). The reaction enthalpies moved by a mean of 0.1 kJ/mol (0.04%). That leaves out 1 whose repeat hadn't ended.", "products_less_reactants": {"enthalpy_at_298_K_kJ_per_mol": {"ωB97M-V": 49.3, "PBE0-D3(BJ)": 39.1, "r²SCAN-D4": 46.1, "ωB97M(2)": 49.7, "CCSD(T)": 49.7}, "agreement": "The 5 values agree on its sign. They span 11 kJ/mol, or 22% of ωB97M-V's.", "its_parts_kJ_per_mol": {"ωB97M-V electronic energy": 54.9, "spin–orbit shift": -0.1, "PBE0-D3(BJ) zero-point energy": -5.6, "heating to 298 K": 0.0}, "PBE0-D3(BJ)_entropy_at_298_K_J_per_mol_K": 150, "ωB97M-V_Gibbs_energy_at_1_bar_kJ_per_mol": {"298 K": 4, "500 K": -27, "700 K": -57}, "D3(BJ)_dispersion's_part_of_PBE0's_value_kJ_per_mol": 19.3}, "the_broken_bond_in_PBE0-D3(BJ)": {"ligand": "OMe2", "distances_Å": {"Hf–O": 2.39}, "bond_order": 0.23, "relaxed_force_constant_N_per_m": 54, "ligand's_intrinsic_charge_e": 0.12, "ligand's_Bader_charge_e": 0.03, "electronic_energy_to_part_the_unrelaxed_fragments_kJ_per_mol": 85, "their_relaxation_afterwards_kJ_per_mol": {"the rest": -38, "the ligand": -2}}, "ceilings_on_the_rate": {"method": "A rough ceiling, as no path was searched: the equilibrium constant, times the rate at which the two products would rejoin if every collision of hard spheres 5 Å across did so, and at most kT/h. A barrier to rejoining, a change of spin or the need to line up makes the real rate lower, perhaps by powers of ten. It's the forward rate alone, in the high-pressure limit, so a small molecule at a reactor's pressure can be far slower, and a surface far faster. The rates aren't checked against measurements, and an error of 10 kJ/mol changes one 8-fold at 300 °C. The methods share their entropies, whose error can be tenfold too, and isn't in the spread.", "200 °C": {"log10_of_the_rate_per_s": {"ωB97M-V": 12.3, "PBE0-D3(BJ)": 13.0, "r²SCAN-D4": 12.6, "ωB97M(2)": 12.2, "CCSD(T)": 12.2}, "spread_across_methods_in_powers_of_ten": 0.8, "at the cap that kT/h sets": ["PBE0-D3(BJ)"], "in_ωB97M-V": {"set_by": "the products' parting", "ΔH_kJ_per_mol": 47, "log10_of_the_prefactor_of_exp(−ΔH/RT)_per_s": 17.4}}, "300 °C": "In every method it's at the cap that kT/h sets, 10^13.1 per s, so the energies don't limit it.", "400 °C": "In every method it's at the cap that kT/h sets, 10^13.1 per s, so the energies don't limit it."}, "species": [{"species": "Hf(OMe)4(OMe2)", "name": "(dimethyl ether)tetramethoxohafnium", "formula": "C6H18HfO5", "spin": "singlet", "starts_relaxed": {"by the learned potential": 56, "by DFT, until clearly higher": 2}, "in_PBE0-D3(BJ)": {"bonds_to_the_centre": [{"ligand": "OMe", "count": 1, "distances_Å": {"Hf–O": 1.914}, "bond_order": 1.01, "relaxed_force_constant_N_per_m": 397, "ligand's_intrinsic_charge_e": -0.36}, {"ligand": "OMe", "count": 1, "distances_Å": {"Hf–O": 1.963}, "bond_order": 0.85, "relaxed_force_constant_N_per_m": 266, "ligand's_intrinsic_charge_e": -0.46}, {"ligand": "OMe", "count": 2, "distances_Å": {"Hf–O": 1.951}, "bond_order": 0.87, "relaxed_force_constant_N_per_m": 247, "ligand's_intrinsic_charge_e": -0.44}, {"ligand": "OMe2", "count": 1, "distances_Å": {"Hf–O": 2.39}, "bond_order": 0.23, "relaxed_force_constant_N_per_m": 54, "ligand's_intrinsic_charge_e": 0.12}], "angles_degrees": {"O–Hf–O": [79, 81, 99, 100, 116, 119, 178]}, "centre's_charge_e": {"intrinsic": 1.58, "Bader": 2.71}, "dipole_moment_D": 1.33, "highest_filled_level_eV": -7.15, "orbital_gap_eV": 6.9, "zero_point_energy_kJ_per_mol": 648.4, "entropy_at_298_K_J_per_mol_K": 644, "strongest_harmonic_infrared_bands_[cm⁻¹,km/mol]": [[1194, 385], [1199, 467], [1260, 388], [2986, 389], [3047, 302]], "atoms_Å": "Hf 0.000 0.000 0.000; C 2.179 2.212 -1.106; O 1.276 1.273 -0.644; H 2.911 2.468 -0.331; H 1.669 3.135 -1.404; H 2.728 1.834 -1.976; C -1.020 2.452 1.734; O -0.991 1.154 1.240; H -0.916 2.455 2.826; H -1.972 2.940 1.491; H -0.212 3.067 1.319; C -1.022 -0.346 -3.043; O -0.908 -0.453 -1.666; H -2.023 0.002 -3.326; H -0.858 -1.316 -3.526; H -0.294 0.363 -3.455; C 2.520 -1.687 1.060; O 1.213 -1.296 0.815; H 2.704 -1.780 2.138; H 2.729 -2.661 0.602; H 3.241 -0.964 0.660; C -1.489 -1.863 2.241; O -1.619 -1.529 0.869; C -2.969 -1.276 0.515; H -2.103 -2.740 2.465; H -0.439 -2.086 2.414; H -1.801 -1.020 2.865; H -3.345 -0.407 1.063; H -2.984 -1.076 -0.553; H -3.579 -2.154 0.743"}}, {"species": "Hf(OMe)4", "name": "tetramethoxohafnium", "formula": "C4H12HfO4", "spin": "singlet", "starts_relaxed": {"by the learned potential": 32, "by DFT, until clearly higher": 1}, "in_PBE0-D3(BJ)": {"bonds_to_the_centre": [{"ligand": "OMe", "count": 4, "distances_Å": {"Hf–O": 1.915}, "bond_order": 0.96, "relaxed_force_constant_N_per_m": 408, "ligand's_intrinsic_charge_e": -0.39}], "angles_degrees": {"O–Hf–O": [109, 110]}, "centre's_charge_e": {"intrinsic": 1.58, "Bader": 2.69}, "dipole_moment_D": 0.06, "highest_filled_level_eV": -7.51, "orbital_gap_eV": 7.24, "zero_point_energy_kJ_per_mol": 433.2, "entropy_at_298_K_J_per_mol_K": 530, "strongest_harmonic_infrared_bands_[cm⁻¹,km/mol]": [[210, 117], [489, 280], [1229, 2054], [3002, 508], [3067, 325]], "atoms_Å": "Hf 0.000 0.000 0.000; C -1.729 -0.359 2.786; O -1.004 -0.218 1.616; H -2.666 -0.895 2.602; H -1.158 -0.920 3.533; H -1.976 0.620 3.212; C -1.537 -1.519 -2.493; O -0.899 -0.893 -1.437; H -1.780 -0.801 -3.283; H -0.901 -2.298 -2.926; H -2.470 -1.989 -2.163; C 3.018 -1.276 0.395; O 1.749 -0.748 0.228; H 3.200 -2.086 -0.318; H 3.142 -1.680 1.406; H 3.783 -0.508 0.240; C 0.259 3.214 -0.699; O 0.148 1.866 -0.403; H 1.310 3.503 -0.807; H -0.257 3.451 -1.635; H -0.182 3.825 0.096"}}, {"species": "Me2O", "name": "dimethyl ether", "formula": "C2H6O", "smiles": "COC", "spin": "singlet"}], "run_times": ["search over shapes, conformers and spins, with the learned potential OrbMol-v2, 3 runs (9 to 30 atoms): 13 to 444 s each on 4 vCPUs (AMD EPYC).", "PBE0-D3(BJ) relaxations and vibrations, in the DFT code (30 atoms): 490 s on 16 vCPUs (AMD EPYC).", "single points in four functionals, with PBE0's charges and bond orders, in the DFT code (30 atoms): 198 s on 16 vCPUs (AMD EPYC).", "PBE0-D3(BJ) relaxations and vibrations, in the DFT code (21 atoms): 184 s on 8 vCPUs (AMD EPYC).", "single points in four functionals, with PBE0's charges and bond orders, in the DFT code (21 atoms): 114 s on 8 vCPUs (AMD EPYC).", "PBE0-D3(BJ) relaxations and vibrations, in the DFT code (9 atoms): 11 s on 4 vCPUs (AMD EPYC).", "single points in four functionals, with PBE0's charges and bond orders, in the DFT code (9 atoms): 22 s on 4 vCPUs (AMD EPYC).", "PBE0 single points without and with spin–orbit coupling, in the DFT code (30 atoms): 27 s on 16 vCPUs (AMD EPYC).", "CCSD(T) in a triple-zeta basis, and MP2 in a quadruple-zeta one, in the DFT code (30 atoms): 59 s on one H100.", "PBE0 single points without and with spin–orbit coupling, in the DFT code (21 atoms): 9 s on 8 vCPUs (AMD EPYC).", "CCSD(T) in a triple-zeta basis, and MP2 in a quadruple-zeta one, in the DFT code (21 atoms): 528 s on 32 vCPUs (AMD EPYC).", "PBE0 single points without and with spin–orbit coupling, in the DFT code (9 atoms): 4 s on 4 vCPUs (AMD EPYC).", "CCSD(T) in a triple-zeta basis, and MP2 in a quadruple-zeta one, in the DFT code (9 atoms): 9 s on 8 vCPUs (AMD EPYC).", "PBE0-D3(BJ) single points of the two unrelaxed fragments, in the DFT code (21 atoms): 41 s on 8 vCPUs (AMD EPYC)."]}